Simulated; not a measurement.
{"material": "amorphous Sb₂₂Te₄₀Se₃₈", "family": "infrared chalcogenide glasses", "design": {"base": "Sb", "second": "Se", "second_percent": 38, "third": "Te", "third_percent": 40, "fourth": null, "fourth_percent": 0}, "nominal_atomic_percent": {"Sb": 22.0, "Se": 38.0, "Te": 40.0}, "method": "One cell of this glass, which learned potentials quenched from the melt and DFT then relaxed. One cell's values scatter about the glass's. The melts were cooled under a load, which was chosen to bring six trial glasses near their measured densities. So fast a quench leaves more disorder than a real glass has, and the composition may really crystallise or unmix. VASP then calculated the cells in r²SCAN+rVV10 at one k-point, without spin. A learned potential proposes how the ions follow a strain or a field, and directions in which it slides are pinned. That can leave one cell's modulus a fifth too high. The moduli are Voigt's averages, an upper bound. Neighbours are counted within 0.4 Å of the sum of their covalent radii but not across four-membered rings, and their means are over the atoms. The mean bond length averages each kind of bond's median. The formation energy is from the elements' crystals and molecules, with no correction. The electrons' responses are plain r²SCAN's. The spectrum is of independent electrons on a finer mesh, with the empty bands raised by HSE06's shift. Tauc's line is fitted where α is 100,000 to 400,000 per cm. The index is at 1550 nm, from that spectrum alone. The index leaves out the defects' absorption, below the Tauc gap or under 0.25 eV in r²SCAN. A nearly gapless cell's index can be a fifth from the others'.", "check_against_measurements": {"summary": "Against measurements on chalcogenide films and glasses, this method's mean error, and its root-mean-square error in a change, were: density 3% low and 4% (32 cases, and 1 with no value); Young's modulus 14% low and 20% (32 cases); index 7% high and 11% (18 cases); dielectric constant κ 4% high and 24% (8 cases, and 2 with no value); Tauc gap 22% low and 29% (27 cases). Over amorphous materials of all sorts, they were 1% high and 2% for 50 bond lengths, and 1% high and 13% for 53 coordination numbers. Between like materials the Tauc gap did no better than predicting no change. There were too few cases to judge dielectric constant κ. No formation energy or thermal conductivity was compared.", "properties": {"density": {"bar": "met", "least_change_taken_as_resolved": "10%"}, "Young's modulus": {"bar": "missed, with an error in a change of 20%, against a bar of 13% and 44% for predicting no change", "least_change_taken_as_resolved": "22%"}, "refractive index": {"bar": "missed, with an error in a change of 11%, against a bar of 3.5% and 22% for predicting no change", "least_change_taken_as_resolved": "13%"}, "mean bond length": {"bar": "missed, with an error in a change of 2.7% among films, against a bar of 2% and 22% for predicting no change", "least_change_taken_as_resolved": "4%"}, "mean coordination number": {"bar": "missed, with an error in a change of 13% (15% among films), against a bar of 10% and 69% for predicting no change", "least_change_taken_as_resolved": "17%"}}, "failed": {"Tauc gap, between like materials": "an error in a change of 29%, against a bar of 9% and 24% for predicting no change"}}, "atoms_in_the_cell": {"Sb": 22, "Se": 38, "Te": 40}, "density_g_per_cm3": 5.524, "youngs_modulus_gpa": 20.9, "mean_coordination": 2.56, "mean_bond_length_angstrom": 2.744, "formation_energy_ev_per_atom": -0.044, "bulk_modulus_gpa": 17.07, "shear_modulus_gpa": 8.063, "failures": [], "structure_from_the_learned_potential": {"cubic_cell_side_angstrom": 14.714, "positions_angstrom": {"Sb": [[2.626, 6.547, 6.158], [6.729, 0.247, 9.717], [14.7, 5.337, 3.935], [14.224, 2.26, 11.921], [12.68, 5.955, 11.682], [1.663, 6.284, 0.475], [2.811, 12.224, 0.465], [9.314, 13.719, 12.128], [12.297, 11.241, 10.912], [2.932, 1.557, 10.76], [6.536, 7.739, 5.46], [1.533, 5.119, 10.165], [13.428, 11.092, 7.129], [0.666, 8.929, 9.934], [1.746, 12.447, 10.449], [5.536, 10.41, 2.458], [9.25, 6.528, 3.752], [5.28, 4.242, 9.123], [11.2, 12.139, 4.294], [13.765, 1.835, 4.587], [10.086, 13.046, 8.046], [12.047, 12.048, 0.027]], "Se": [[14.484, 8.778, 5.236], [2.351, 8.424, 1.883], [6.606, 13.237, 11.657], [1.769, 0.126, 6.145], [0.415, 7.062, 11.938], [9.623, 11.558, 10.197], [4.146, 6.144, 10.71], [10.613, 10.787, 6.515], [3.924, 14.007, 9.284], [0.103, 10.879, 11.943], [10.21, 6.565, 1.336], [5.243, 9.971, 5.714], [0.753, 6.719, 8.014], [2.774, 14.329, 12.675], [1.781, 3.401, 12.536], [10.576, 5.85, 8.468], [12.228, 13.542, 12.558], [8.879, 1.435, 13.705], [0.458, 0.777, 10.018], [1.89, 4.486, 2.35], [0.615, 3.529, 5.756], [4.868, 6.906, 3.57], [1.345, 11.274, 8.081], [11.321, 14.115, 1.611], [4.75, 6.652, 7.528], [13.078, 4.737, 14.0], [2.912, 3.291, 8.471], [12.839, 13.038, 8.907], [9.465, 0.555, 9.92], [13.547, 12.834, 5.021], [11.728, 10.055, 2.734], [8.304, 8.911, 3.767], [5.407, 11.017, 14.591], [7.553, 12.089, 2.981], [13.627, 4.032, 10.019], [12.612, 3.879, 3.362], [3.427, 11.878, 2.954], [3.499, 10.594, 11.152]], "Te": [[11.758, 5.026, 6.272], [7.193, 12.478, 7.225], [6.85, 10.392, 9.608], [3.859, 1.883, 0.899], [8.453, 8.333, 8.515], [6.262, 1.874, 2.383], [9.16, 11.654, 14.635], [0.339, 13.492, 1.762], [0.118, 1.234, 0.607], [4.135, 2.969, 4.703], [7.803, 0.079, 0.878], [5.003, 8.315, 13.735], [12.677, 8.801, 9.117], [9.071, 2.777, 4.093], [14.315, 9.478, 2.742], [11.526, 7.489, 5.09], [5.956, 2.503, 11.387], [7.483, 6.654, 10.501], [6.42, 5.542, 2.001], [6.98, 13.89, 4.709], [1.365, 9.775, 14.553], [7.378, 7.664, 0.303], [11.827, 9.06, 13.181], [11.978, 1.459, 0.334], [4.232, 10.038, 8.73], [7.577, 4.058, 6.016], [10.003, 0.618, 5.752], [9.138, 9.483, 12.869], [5.052, 14.631, 13.913], [10.476, 3.563, 11.623], [12.249, 1.701, 6.973], [9.348, 4.208, 0.674], [9.463, 3.612, 9.045], [5.871, 1.729, 6.553], [8.887, 5.609, 12.804], [4.071, 13.807, 6.743], [2.671, 0.747, 3.794], [4.664, 5.432, 13.131], [2.561, 9.289, 5.371], [13.619, 6.821, 0.984]]}}, "structure_relaxed_by_dft": {"cubic_cell_side_angstrom": 14.8, "positions_angstrom": {"Sb": [[2.458, 6.813, 6.187], [6.827, 0.239, 9.554], [0.069, 5.301, 4.105], [14.33, 2.296, 11.674], [12.684, 5.938, 11.92], [1.536, 6.34, 0.563], [3.151, 12.05, 0.212], [9.223, 13.74, 12.14], [12.289, 11.323, 11.013], [3.065, 1.696, 10.598], [6.471, 8.161, 5.6], [1.531, 5.288, 10.222], [13.56, 11.223, 7.188], [0.656, 8.987, 10.031], [1.619, 12.614, 10.453], [5.569, 10.428, 2.695], [9.039, 6.565, 4.016], [5.463, 4.444, 9.207], [11.23, 12.192, 4.253], [14.148, 1.721, 4.819], [10.177, 13.03, 8.105], [11.844, 12.319, 0.039]], "Se": [[14.433, 8.84, 5.198], [2.206, 8.498, 1.987], [6.548, 13.31, 11.498], [1.402, 14.512, 5.797], [0.46, 7.1, 11.998], [9.588, 11.441, 10.137], [4.265, 6.188, 10.938], [10.738, 10.867, 6.518], [3.875, 14.188, 9.16], [0.052, 10.971, 11.971], [10.38, 6.183, 1.804], [5.069, 10.322, 5.473], [0.588, 6.902, 8.018], [3.054, 14.589, 12.692], [1.742, 3.467, 12.425], [10.991, 5.821, 8.74], [12.113, 13.699, 12.643], [8.724, 1.165, 13.706], [0.61, 1.064, 9.686], [1.756, 4.421, 2.336], [0.892, 3.523, 5.864], [4.933, 7.132, 3.655], [1.428, 11.356, 8.163], [11.575, 14.42, 1.732], [4.568, 6.999, 7.568], [13.233, 4.716, 14.156], [3.16, 3.408, 8.498], [12.948, 13.086, 9.041], [9.476, 0.538, 9.995], [13.616, 12.812, 4.922], [11.621, 10.041, 2.732], [8.375, 9.051, 3.864], [5.568, 11.1, 14.662], [7.568, 12.209, 3.178], [13.679, 4.284, 10.022], [12.679, 3.821, 3.693], [3.403, 11.877, 2.781], [3.536, 11.083, 11.384]], "Te": [[11.924, 4.783, 6.137], [7.284, 12.532, 7.446], [6.769, 9.662, 9.466], [3.968, 1.825, 0.886], [9.31, 7.566, 7.861], [6.169, 1.894, 2.64], [8.912, 11.857, 14.691], [0.547, 13.773, 1.826], [0.242, 0.993, 0.04], [4.214, 2.939, 4.637], [7.912, 14.708, 0.983], [5.05, 8.222, 13.981], [12.722, 8.937, 9.276], [9.172, 2.523, 4.071], [14.206, 9.524, 2.675], [11.454, 7.393, 5.281], [6.021, 2.571, 11.337], [7.725, 7.111, 10.231], [6.447, 5.659, 2.211], [7.026, 13.931, 4.997], [1.472, 9.741, 14.594], [7.476, 7.673, 0.387], [11.801, 9.264, 13.256], [12.319, 1.727, 0.537], [4.019, 9.482, 9.365], [7.93, 3.967, 6.099], [10.248, 0.546, 5.837], [9.128, 9.593, 12.952], [5.349, 0.209, 13.694], [10.565, 3.657, 11.936], [12.479, 1.612, 7.127], [9.171, 4.17, 0.784], [9.653, 3.646, 9.308], [5.979, 1.996, 6.617], [8.789, 5.581, 13.171], [3.867, 14.21, 6.614], [2.407, 0.58, 3.438], [4.614, 5.432, 13.368], [2.244, 9.521, 5.345], [13.582, 6.934, 0.999]]}}, "run_times": ["melt and quench on a learned NEP in LAMMPS, and an anneal on PET-MAD-S 1.6, 6 runs (100 atoms): 1,039 to 1,107 s each on 4 vCPUs (AMD EPYC).", "r²SCAN+rVV10 relaxation in VASP, 6 runs (100 atoms): 1,334 to 6,611 s each on 16 vCPUs (AMD EPYC, Intel Xeon).", "r²SCAN response to a field in VASP, with no result, 3 runs: 64 to 130 s each on 16 vCPUs (AMD EPYC, Intel Xeon).", "r²SCAN+rVV10 elastic constants in VASP, 6 runs (100 atoms): 1,059 to 1,464 s each on 16 vCPUs (AMD EPYC, Intel Xeon).", "HSE06 levels in VASP, 4 runs (100 atoms): 194 to 260 s each on 16 vCPUs (AMD EPYC, Intel Xeon).", "r²SCAN optical spectrum in VASP, 4 runs (100 atoms): 485 to 834 s each on 16 vCPUs (AMD EPYC, Intel Xeon).", "r²SCAN response to a field in VASP (100 atoms): 5,570 s on 16 vCPUs (AMD EPYC).", "r²SCAN+rVV10 force constants in VASP (100 atoms): 885 s on 16 vCPUs (AMD EPYC)."]}